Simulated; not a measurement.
{"formula": "InSb", "space_group": "F-43m", "property": "the optical frequencies, with the atoms that move in each", "method": {"name": "lattice dynamics at Γ, starting from the crystal as relaxed in optB88-vdW", "program": "VASP 6.6.1", "run_in": "optB88-vdW", "as_run": ["VASP calculated the vibrations at Γ from displacements in optB88-vdW, for the relaxed crystal."], "in_general": "The harmonic frequencies at the zone centre of the primitive cell are calculated in the ground state's own method and magnetic order, for a metal or an insulator. They leave out the longitudinal shift, anharmonicity and the rest of the zone, so they can't show that a crystal is stable. Against 15 or more crystals' measurements, r²SCAN's and HSE06's highest frequency was typically 2 or 3% off, more if soft. Our DFT code gives the force constants, or VASP the forces on displaced atoms, from which our own scripts take them. The scripts impose the crystal's symmetry and the acoustic sum rule, and find the modes."}, "notes": ["VASP calculated the vibrations at Γ from displacements in optB88-vdW, for the relaxed crystal."], "values": {"lowest_optical_vibration_at_Γ_in_cm⁻¹": 166, "highest_vibration_at_Γ_without_the_longitudinal_shift_in_cm⁻¹": 166}, "structure": {"cell": {"a": 6.612}, "sites": [["In", "4a", 0, 0, 0], ["Sb", "4c", 0.25, 0.25, 0.25]], "relaxed_in": "optB88-vdW", "starting_structure": "a measured one from the Crystallography Open Database"}, "notes_on_the_results": {"notes": ["Optical vibrations at Γ in cm⁻¹: 166 (×3). Its kinetic energy is 51% In and 49% Sb.", "Each element's frequency in cm⁻¹, if one of its atoms moved in every primitive cell, all in step, with the other atoms held, as a root mean square over sites and directions: In 119 and Sb 116. The root mean square of all the frequencies at Γ, with the three acoustic ones as zero, is 118 cm⁻¹."]}, "run_times": {"this_calculation": ["VASP, optB88-vdW forces in one displaced cell for Γ phonons, 2 runs (2 atoms, 14×14×14 k-mesh): 3.1 min each on 16 vCPUs (AMD EPYC)."]}}